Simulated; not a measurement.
{"formula": "Na10EuSn12", "space_group": "I-43m", "property": "altermagnetism and spin splitting", "method": {"name": "r²SCAN", "program": "dft", "known_error": "Its classing of a given order agreed with a second analysis for all 137 antiferromagnets in our tests, so it is as sure as the calculated order and structure."}, "notes": ["In the calculated order, spins are opposed in all of the Eu–Eu pairs at 9.73 Å and in none at 11.23 Å. The real crystal's pattern can be another.", "The values leave out spin–orbit coupling.", "The remaining notes are on the crystal's structure and ground state.", "r²SCAN puts Eu's filled 4f levels too high, which narrows the gap of a compound of divalent Eu or closes it, and its volume can be 5% too small.", "With spin–orbit coupling a gap in r²SCAN is usually too narrow, so it needn't be nearer the real one than the gap without.", "r²SCAN can choose the wrong magnetic order, or give one to a crystal that really has none."], "caution": "The crystal's structure or ground state is in some doubt; see the notes after the results.", "values": {"is_altermagnet": false, "largest_spin_moment_within_a_sphere_μB": 6.87}, "structure": {"cell": {"a": 11.233}, "sites": [["Na", "8c", 0.1942, 0.1942, 0.1942], ["Na", "12d", 0.25, 0.5, 0], ["Eu", "2a", 0, 0, 0], ["Sn", "24g", 0.0912, 0.0912, 0.7211]], "relaxed_in": "r²SCAN", "starting_structure": "a measured one from the Crystallography Open Database"}, "ground_state": {"method": "r²SCAN", "program": "dft", "energy_above_hull_meV_per_atom": 0, "magnetic_order": "antiferromagnetic"}, "notes_on_the_results": {"notes": ["It isn't an altermagnet, since a translation takes one spin's atoms to the other's, which makes the two spins' bands the same at every k-point. None of the orders that were searched is one.", "The remaining notes are on the crystal's structure and ground state.", "The spins lie 9.7 Å or more apart and hardly couple, so they would be paramagnetic at all but the lowest temperatures.", "The ground state's band edges weren't searched for again with spin–orbit coupling, so its gap with that may be too wide.", "At its size, the gap in r²SCAN is typically 20 to 40% too narrow, by our tests, and can be under half the real one."]}}